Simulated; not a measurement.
{"formula": "ScAlN2", "space_group": "Pmc2_1", "property": "core-level shift in X-ray photoemission", "of": {"line": "Al 2p", "reference": "aluminium, in space group 225"}, "method": {"name": "r²SCAN without spin–orbit coupling, with a core electron taken out of one atom in a supercell of 64 atoms, and the valence electrons relaxed (ΔSCF). Our own script subtracts the reference crystal's result", "program": "VASP 6.6.1, with our DFT code and pydefect 0.10.1 for a charged supercell's images", "known_error": "In our tests on 31 lines of mostly covalent crystals with a gap and no oxygen or halogen, it missed the measured shifts by 0.3 eV on average, usually too high, and by about 0.9 in diamond, AlN and ZnS, while in ionic oxides most shifts were about 1 eV too high."}, "notes": ["The hole leaves the supercell charged. The screening part includes a correction of +0.42 eV for its periodic images, with the electrons' permittivity of 5.2 to 5.6 that our DFT code gives in r²SCAN.", "Counted from the valence band's top, as the known error's measurements of such crystals are too, a shift tells as much of that top as of the atom's charge. Counted from the Fermi level, as most spectra are, the line would lie higher by up to that top's real distance from the conduction band. The top is r²SCAN's, whose error differs between kinds of state, so a small shift between two crystals with unlike tops may be the functional's.", "A positive shift is a higher binding energy than the reference's. The initial-state part is from the level's depth in the ground state, and the screening part is positive where the hole is screened less well than in the reference. Satellites, vibrations and surfaces are left out.", "The level's depth is from the crystal's own cell, and the screening part from two runs of the supercell with the same settings, with the hole and without. There the hole's atom is a species of its own, and the others may have softer PAW files.", "The reference was calculated at its measured structure.", "The remaining notes are on the crystal's structure and ground state.", "The gap in r²SCAN is typically 20 to 30% too narrow, by our tests."], "structure": {"cell": {"a": 3.323, "b": 5.904, "c": 4.952}, "sites": [["Sc", "2a", 0, 0.1755, 0], ["Al", "2b", 0.5, 0.3403, 0.4814], ["N", "2a", 0, 0.1831, 0.5643], ["N", "2b", 0.5, 0.3594, 0.1015]], "relaxed_in": "r²SCAN", "starting_structure": "an ordered model of a disordered alloy, made by putting other elements into a structure from the Materials Project or the Crystallography Open Database and relaxing it with the learned potential PET-OMat"}, "values": {"binding_energy_from_the_valence_band_top_eV": 71.57, "binding_energy_shift_eV": -1.13, "initial_state_part_eV": -2.7, "screening_part_eV": 1.57, "counted_from": "the valence band's top", "reference_counted_from": "the Fermi level"}, "ground_state": {"method": "r²SCAN", "program": "our DFT code", "energy_above_hull_meV_per_atom": 197, "magnetic_order": "none"}, "notes_on_the_results": {"notes": ["The remaining notes are on the crystal's structure and ground state.", "Another structure of this formula, one from the Materials Project in space group Pna2_1, lies 20 meV per atom below the crystal."]}, "run_times": {"this_property": ["Our DFT code, r²SCAN DFPT permittivity and Born charges with their ground state (8 atoms, 90 k-points, further k-points of its own for the field's response): 16 s on 4 vCPUs (AMD EPYC).", "pydefect, image-charge correction: 3 s on 4 vCPUs (Intel Xeon).", "Its runs, timed or not, include those on its reference."]}}